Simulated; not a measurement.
{"formula": "Ba2SnS3F2", "space_group": "Pnma", "property": "Seebeck coefficient against doping and temperature", "of": {"carriers": "electrons"}, "method": {"name": "Boltzmann equation at a constant relaxation time, on HSE06's bands with spin–orbit coupling, as our own script fitted them to its levels and r²SCAN's", "program": "The DFT code and BoltzTraP2 26.3.1", "known_error": "In our only tests with gaps over 1 eV in r²SCAN, on three oxides and TiCoSb, whose gaps reach 2.2 eV, it fell short of all 14 measured coefficients, typically by a third. Our checks add no k-points between the lines that a note describes, so a value can occasionally be off by several times what they show, above all where many bands cross near an edge, as in a supercell."}, "notes": ["Each mass is that of one parabolic band with as many electrons and the same conductivity or Seebeck coefficient.", "While one sign of carrier conducts, the coefficient depends on how the relaxation time changes with energy, and not on its length. The second set of values has scattering in proportion to the density of states, which in doped crystals missed measurements by more, nearly always falling short, and sometimes had the wrong sign.", "The highest power factor is sought among the dopings of 10¹⁷ to 10²¹ per cm³ that give the coefficient the carriers' own sign, and leave the Fermi level within 0.5 eV of the gap.", "Doping only moves the Fermi level in the static crystal's bands, which is crude at 10²¹ per cm³. Phonon drag and polarons are left out, and whether the crystal can be so doped or so heated isn't calculated.", "The remaining notes are on the crystal's structure and ground state.", "The gap in r²SCAN is typically 20 to 30% too narrow, by our tests."], "caution": "Some of these results are doubtful; see the notes after them.", "values": {"net_doping_per_cm3": [1e+18, 1e+19, 1e+20, 1e+21], "seebeck_coefficient_microvolt_per_K": {"300 K": [-492, -299, -134, -22], "600 K": [-594, -397, -208, -53], "900 K": [-648, -450, -255, -81]}, "seebeck_coefficient_with_scattering_by_density_of_states_microvolt_per_K": {"300 K": [-416, -223, -68, 14], "600 K": [-523, -326, -143, 2], "900 K": [-584, -386, -194, -22]}, "seebeck_coefficient_by_axis_microvolt_per_K": {"a": {"300 K": [-502, -308, -142, -22], "600 K": [-602, -404, -214, -55], "900 K": [-653, -455, -260, -84]}, "b": {"300 K": [-428, -231, null, null], "600 K": [-506, -308, null, null], "900 K": [-581, -383, null, null]}, "c": {"300 K": [-498, -305, -139, -20], "600 K": [-597, -399, -209, -47], "900 K": [-646, -448, -253, -74]}}, "conductivity_over_relaxation_time_1e18_per_ohm_m_s": {"300 K": [0.027, 0.26, 2.2, 11], "600 K": [0.019, 0.19, 1.7, 9.7], "900 K": [0.014, 0.14, 1.3, 7.9]}, "conductivity_over_relaxation_time_by_axis_1e18_per_ohm_m_s": {"a": {"300 K": [0.041, 0.41, 3.6, 20], "600 K": [0.031, 0.31, 2.9, 17], "900 K": [0.023, 0.23, 2.2, 14]}, "b": {"300 K": [0.0089, 0.083, null, null], "600 K": [0.0033, 0.032, null, null], "900 K": [0.0016, 0.016, null, null]}, "c": {"300 K": [0.031, 0.3, 2.6, 14], "600 K": [0.023, 0.22, 2.1, 12], "900 K": [0.016, 0.16, 1.5, 9.2]}}, "fermi_level_above_the_conduction_band_bottom_eV": {"300 K": [-0.08, -0.02, 0.06, 0.24], "600 K": [-0.23, -0.11, 0.02, 0.22], "900 K": [-0.42, -0.24, -0.05, 0.18]}, "conductivity_mass_in_electron_masses": {"300 K": [1.0, 1.1, 1.3, 2.5], "600 K": [1.5, 1.5, 1.6, 2.9], "900 K": [2.1, 2.1, 2.2, 3.6]}, "seebeck_mass_in_electron_masses": {"300 K": [0.99, 1.0, 1.1, 0.74], "600 K": [1.1, 1.1, 1.1, 0.89], "900 K": [1.1, 1.1, 1.1, 0.94]}, "highest_power_factor_over_relaxation_time_1e10_W_per_m_K2_s": {"300 K": 4.0, "600 K": 7.8, "900 K": 9.5}, "doping_at_that_power_factor_per_cm3": {"300 K": 9e+19, "600 K": 2e+20, "900 K": 2e+20}, "seebeck_coefficient_at_that_power_factor_microvolt_per_K": {"300 K": -141, "600 K": -170, "900 K": -184}, "gap_of_these_bands_eV": 3.42}, "structure": {"cell": {"a": 6.255, "b": 19.333, "c": 6.361}, "sites": [["Ba", "8d", 0.247, 0.076, -0.0025], ["Sn", "4c", 0.3431, 0.25, 0.5838], ["S", "4c", 0.2368, 0.25, 0.9584], ["S", "8d", 0.2568, 0.6373, -0.0159], ["F", "8d", 0.0009, 0.4993, 0.2528]], "relaxed_in": "r²SCAN", "starting_structure": "a measured one from the Crystallography Open Database"}, "ground_state": {"method": "r²SCAN", "program": "dft", "energy_above_hull_meV_per_atom": 0, "magnetic_order": "none"}, "notes_on_the_results": {"notes": ["The bands are r²SCAN's, corrected by a fit to HSE06's own levels at 34 k-points. Near the edges the fit misses a point that is left out of it by about 3 meV, on average.", "The bands have a gap of 3.42 eV, against a gap of 2.75 eV in r²SCAN with spin–orbit coupling.", "The sums count the calculated bands' states within 1.2 eV of the band edges, with BoltzTraP2's limit on the Fermi function's argument (fd._FD_XMAX) set to 60. For the second set, our script finds the mean squared velocity at each energy in bins of 0.005 meV, on up to eight randomly shifted k-meshes.", "BoltzTraP2 interpolated the bands from 405 k-points that symmetry leaves distinct, and misses further points near the edges by about 2 meV. The crystal's lattice planes lie up to 19.3 Å apart, so each k-point near a band edge was put on a line of 16 across the zone, at right angles to those planes. As a check, the sums were repeated with lines of half as many, and with a Fourier series that is smoother from one line to the next, each time with other random shifts. That changes the given tables of Seebeck coefficients and conductivities by 5% or less, with a coefficient's size taken as at least 86 μV/K and at most 500. Any that it changes by over 5%, or doesn't give, is null, as is an axis's coefficient wherever its conductivity is. So is any mass or power factor that rests on one, or itself changes by over 10%, or whose best doping isn't settled.", "The values without an axis are for grains of all orientations side by side. It can conduct under 5% as well along b as it does at best, so the coefficient there is of little use."]}, "run_times": {"this_property": ["r²SCAN+SOC single point with band energies, 6 runs (32 atoms, 12 k-points): from 20 s (bands at 9 k-points) to 2.2 min (bands at 57 k-points) on 16 vCPUs (AMD EPYC), summing to 4.5 min.", "Gaussian-process model of a hybrid's correction to the bands, 3 runs: 1 to 2 s each on 4 vCPUs (AMD EPYC), summing to 4 s.", "HSE06+SOC single point with band energies, 5 runs (32 atoms, 9 k-points, bands at 6 k-points, light settings): 5.8 to 8.5 min each on 8 vCPUs (AMD EPYC), summing to 35 min.", "r²SCAN+SOC single point with band energies, 6 runs (32 atoms, 12 k-points): from 3.5 min to 8.6 min (both of those: bands at 58 k-points) on 16 vCPUs (Intel Xeon), summing to 29 min.", "BoltzTraP2, band interpolation and Boltzmann transport, 3 runs (32 atoms, 24 bands): from 13 s (225 irreducible k-points) to 28 s (405 irreducible k-points) on 4 vCPUs (AMD EPYC), summing to 68 s.", "Together these used 14 vCPU-hours."]}}